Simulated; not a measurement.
{"formula": "ScTi2Pd2In3", "space_group": "Amm2", "property": "altermagnetism and spin splitting", "method": {"name": "r²SCAN", "program": "The DFT code and BoltzTraP2 26.3.1", "known_error": "Its classing of a given order agreed with a second analysis for all 137 antiferromagnets in our tests, and r²SCAN overstated the largest splitting by 40% in the one metal that we set against photoemission (Yang et al., arXiv:2405.12575)."}, "notes": ["The remaining notes are on the crystal's structure and ground state.", "r²SCAN can give a metal moments that are too large, or that the real one lacks, and can choose the wrong order."], "values": {"is_altermagnet": true, "largest_spin_moment_within_a_sphere_μB": 0.63, "wave_type": "d", "mean_splitting_in_the_top_1_eV_of_filled_states_eV": 0.088, "mean_splitting_in_the_bottom_1_eV_of_empty_states_eV": 0.066, "largest_splitting_in_those_filled_states_eV": 0.429, "largest_spin_polarisation_of_a_current_percent": 10, "is_clearly_below_other_sorts_of_order": false, "best_other_order_less_best_altermagnet_meV_per_magnetic_atom": 2.1}, "structure": {"cell": {"a": 3.151, "b": 12.81, "c": 7.453}, "sites": [["Sc", "2a", 0, 0, 0], ["Ti", "4d", 0, 0.2037, 0.3789], ["Pd", "4e", 0.5, 0.1679, 0.0843], ["In", "2b", 0.5, 0, 0.3536], ["In", "4e", 0.5, 0.1218, 0.7022]], "relaxed_in": "r²SCAN", "starting_structure": "a calculated one from the Open Quantum Materials Database"}, "ground_state": {"method": "r²SCAN", "program": "dft", "energy_above_hull_meV_per_atom": 33, "magnetic_order": "antiferromagnetic"}, "notes_on_the_results": {"notes": ["In the calculated order, spins are parallel out to 3.15 Å, and opposed in all of the Ti–Ti pairs at 3.91 Å and in all at 5.02 Å. The real crystal's pattern can be another.", "It is an altermagnet, of d-wave type. No translation or inversion takes one spin's atoms to the other's, but a twofold rotation does. So the two spins' bands are split, with a sign that changes across two surfaces through Γ. Of the orders that were searched, the best that isn't an altermagnet lies 4.8 meV per Ti higher. An order that alternates from cell to cell is no altermagnet. For each of the 5 distinct ways to double the cell, the one that is most like this order was also run, with no atom moved from this order's own relaxed structure. The lowest of those, which alternates across the (011) planes, lies within 4 meV per Ti of it, which is too close to rank. Of the others, 1 couldn't be compared, since it turned into an altermagnet as the electrons converged. The energy that is given for the best other order counts the lowest of the doubled cells too.", "The splittings leave out spin–orbit coupling, and are between each band and the same band of the other spin at its k-point. A mean splitting is over a mesh of 1,009 k-points that is skewed to keep off the planes where symmetry allows no splitting. The largest splitting found in the top 1 eV of the filled states is 0.43 eV, between −0.57 and −0.14 eV from the Fermi level, at the zone-boundary point k = (0, 0.5, 0.5). Bands are paired in order of energy, which understates a splitting where they cross. By BoltzTraP2, at 300 K and with one relaxation time for both spins, a current is polarised by up to 10%, one way along [0 1 2] and the other way along [0 1 −2]. Here k is in the reciprocal axes of the conventional cell."]}, "run_times": {"this_property": ["r²SCAN single point with band energies (8 atoms, 576 k-points, bands at 504 k-points, spin-polarised): 38 s on 16 vCPUs (AMD EPYC).", "BoltzTraP2, band interpolation and Boltzmann transport for one spin (8 atoms, 6 bands, 400 irreducible k-points): 4 s on 16 vCPUs (AMD EPYC).", "r²SCAN single point, 8 runs (spin-polarised): from 22 s (8 atoms, 432 k-points) to 66 s (16 atoms, 216 k-points) on 16 vCPUs (AMD EPYC), summing to 6.0 min.", "Together these used 1.8 vCPU-hours."]}}